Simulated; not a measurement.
{"formula": "La(CO3)F", "space_group": "P-62m", "property": "surface energy and band edges", "of": {"face": "(1 0 -1 0)", "termination": "O, with C at 0.16 Å beneath it as cut"}, "method": {"name": "r²SCAN on a slab, with HSE06 for the band edges that are marked so", "program": "dft", "known_error": "In our tests on ten faces, ionisation energies were on average 0.4 eV off in HSE06 and 0.8 in r²SCAN, and up to 1.1 and 1.7 too low (MgO), and seven faces' affinities 0.3 and 0.4 eV off on average, and up to 0.9 and 1.2; the surface energy is untested."}, "notes": ["The band edges are the crystal's own, and leave out the face's states in the gap.", "The cut breaks 11.2 La–O (2.92 Å), 5.6 C–O (1.29 Å) and 5.6 La–F (2.44 Å) bonds per nm², for the two new faces together.", "The slab is bare and stoichiometric. A learned potential (PET-OMat) chose its cut and starting positions, from which r²SCAN relaxed it, with its middle held. A reconstruction may have been missed.", "The remaining notes are on the crystal's structure and ground state.", "The gap in r²SCAN is typically 20 to 30% too narrow, by our tests."], "caution": "Some of these results are doubtful; see the notes after them.", "values": {"surface_energy_J_per_m2": 0.61, "ionisation_energy_eV": 6.21, "electron_affinity_eV": 1.35, "ionisation_energy_hse06_eV": 7.08, "electron_affinity_hse06_eV": 0.24, "gap_at_face_eV": 4.61, "filled_surface_states_above_valence_top_eV": 0.24, "tensile_surface_stress_averaged_over_directions_N_per_m": -0.1, "outer_atoms_move_out_from_slab_middle_A": {"O": -0.08}}, "structure": {"cell": {"a": 7.254, "c": 4.922}, "sites": [["La", "3f", 0.3271, 0, 0], ["C", "3g", 0.6015, 0, 0.5], ["O", "3g", 0.4231, 0, 0.5], ["O", "6i", 0.6853, 0, 0.2715], ["F", "1a", 0, 0, 0], ["F", "2c", "1/3", "2/3", 0]], "relaxed_in": "r²SCAN", "starting_structure": "a calculated one from the Materials Project", "slab": {"atoms": 54, "thickness_A": 18.8, "surface_cell": {"a": 4.92, "b": 7.25, "gamma": 90.0}}}, "ground_state": {"method": "r²SCAN", "program": "dft", "energy_above_hull_meV_per_atom": 0, "magnetic_order": "none"}, "notes_on_the_results": {"notes": ["Relaxing forms new C–O bonds of 1.32 Å in place of severed ones.", "It moves C atoms by up to 1.1 Å, so the values are of a face that has rearranged, and may no longer end as it was cut."]}, "run_times": {"this_property": ["The learned potential PET-OMat, first guess at the structure, which DFT may not use (18 atoms): 11 s on 4 vCPUs (AMD EPYC).", "The learned potential PET-OMat, screening and relaxations of candidate slabs, 4 runs: from 3.3 min (at most 128 atoms, 1 face) to 15 min (at most 128 atoms, 11 faces) on 16 vCPUs (AMD EPYC), summing to 32 min.", "r²SCAN relaxation in a fixed cell, 2 runs (12 k-points, cell with vacuum): 39 s (54 atoms, 7 steps) and 44 s (36 atoms, 8 steps) on 16 vCPUs (AMD EPYC).", "r²SCAN single point, 5 runs: from 15 s (18 atoms, 60 k-points) to 52 s (36 atoms, 15 k-points, cell with vacuum) on 4 vCPUs (AMD EPYC), summing to 2.3 min.", "r²SCAN single point, 7 runs: from 25 s (54 atoms, 15 k-points, cell with vacuum) to 11 min (162 atoms, 6 k-points, cell with vacuum) on 16 vCPUs (AMD EPYC), summing to 31 min.", "r²SCAN single point, 2 runs (162 atoms, 32 k-points, cell with vacuum): 10 to 13 min each on 32 vCPUs (AMD EPYC).", "r²SCAN single point with band energies (54 atoms, 15 k-points, bands at 22 k-points, cell with vacuum): 42 s on 16 vCPUs (AMD EPYC).", "r²SCAN single point with band energies, 2 runs (18 atoms, bands at 1 k-point): 8 s (45 k-points) and 9 s (36 k-points) on 4 vCPUs (AMD EPYC).", "HSE06 single point with band energies (18 atoms, 36 k-points, bands at 2 k-points): 21 s on 16 vCPUs (AMD EPYC).", "HSE06 single point (36 atoms, 6 k-points, cell with vacuum): 4.8 min on 16 vCPUs (AMD EPYC).", "Together these used 32 vCPU-hours.", "These runs were for 4 cuts of its faces together."]}}